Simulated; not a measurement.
{"formula": "Sc3Pt2Au", "space_group": "P4/mmm", "property": "plasma frequency and Fermi velocity", "method": {"name": "r²SCAN", "program": "The DFT code and BoltzTraP2 26.3.1", "known_error": "In our tests on 28 metals, its plasma frequencies missed the measured ones by 13% in the median and were mostly too high, most of all in the magnets Fe and FeSn, at 1.7 and 2.6 times the measured."}, "notes": ["BoltzTraP2 interpolated the bands from 1125 irreducible k-points. The sums over the Fermi surface are at 300 K, without spin–orbit coupling. The plasma frequency is Drude's, unscreened. All electrons are taken to have one mean free path λ, which isn't calculated. Correlations that make electrons heavier are left out."], "structure": {"cell": {"a": 3.296, "c": 10.082}, "sites": [["Sc", "1a", 0, 0, 0], ["Sc", "2g", 0, 0, 0.3236], ["Pt", "2h", 0.5, 0.5, 0.1621], ["Au", "1d", 0.5, 0.5, 0.5]], "relaxed_in": "r²SCAN", "starting_structure": "a calculated one from the Alexandria database"}, "values": {"plasma_frequency_eV": 6.24, "rms_fermi_velocity_1e5_m_per_s": 6.92, "resistivity_times_mean_free_path_1e-16_ohm_m2": 9.04, "lowest_plasma_frequency_eV": 5.24, "highest_plasma_frequency_eV": 6.69, "resistivity_times_mean_free_path_along_best_axis_1e-16_ohm_m2": 8.16, "resistivity_times_mean_free_path_along_worst_axis_1e-16_ohm_m2": 11.5}, "ground_state": {"method": "r²SCAN", "program": "dft", "energy_above_hull_meV_per_atom": 7, "magnetic_order": "none"}, "notes_on_the_results": {"notes": ["The plasma frequency is 6.69 eV in the ab plane and 5.24 along c, with a root mean square of 6.24. On their own k-mesh, these sums have 0.57 states per eV and atom at the Fermi level.", "The resistivity times λ is 8.16 × 10⁻¹⁶ Ω m² in the ab plane and 11.5 along c, with a harmonic mean of 9.04."]}, "run_times": {"this_property": ["r²SCAN single point with band energies, 5 runs (6 atoms, 392 k-points): from 12 s (bands at 84 k-points) to 32 s (bands at 320 k-points) on 4 vCPUs (AMD EPYC), summing to 1.9 min.", "r²SCAN single point with band energies, 2 runs (6 atoms, 392 k-points): 10 s (bands at 459 k-points) and 14 s (bands at 1,125 k-points) on 16 vCPUs (AMD EPYC).", "BoltzTraP2, band interpolation and Boltzmann transport, 4 runs (6 atoms, 6 bands): from 12 s (84 irreducible k-points) to 21 s (1,125 irreducible k-points) on 4 vCPUs (Intel Xeon), summing to 64 s.", "Together these used 18 vCPU-minutes."]}}